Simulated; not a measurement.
{"formula": "LuH3", "space_group": "P-3c1", "property": "phonon spectrum", "method": {"name": "harmonic phonons by finite displacements in r²SCAN", "program": "Our DFT code for the forces and phonopy 4.13 for the interpolation, with our own scripts for the force constants and sums", "known_error": "In our tests of r²SCAN, 11 of 136 crystals with a measured structure had an imaginary mode, and in 7 crystals whose lowest mode was at 20i to 73i cm⁻¹, VASP's lay within 9 cm⁻¹ of it."}, "notes": ["The force constants are from frozen waves at 4 distinct wavevectors, on a superlattice that is at least 12 Å across.", "The electrons are smeared by 0.15 eV, which weakens any anomaly that comes from the Fermi surface.", "The zone's boundary is listed only where a wave doubles the cell.", "In a metal an imaginary mode can depend on the functional: in our test on a compound without moments, one of about 70i cm⁻¹ in r²SCAN was a real 75 in PBEsol.", "The k-points can move a metal's low modes far: in our tests a denser mesh raised one by half in one metal, and made a large imaginary one real in another.", "The dispersion's lines are in the reciprocal axes of the conventional cell, and run from Γ up to the wave that doubles the primitive cell. A point with * is interpolated, which is least sure for the lowest branches, and can make a real mode imaginary.", "A negative frequency is an imaginary one."], "caution": "Some of these results are doubtful; see the notes after them.", "values": {"has_imaginary_modes": true, "most_imaginary_frequency_cm-1": -448, "most_imaginary_at": "Γ", "highest_frequency_cm-1": 1477, "optical_frequencies_at_gamma_cm-1": [-448, -129, -56, 77, 77, 112, 112, 115, 115, 136, 142, 142, 142, 147, 147, 188, 227, 289, 617, 632, 639, 639, 654, 678, 724, 724, 740, 740, 778, 809, 809, 843, 847, 927, 927, 931, 944, 944, 983, 983, 1062, 1062, 1088, 1089, 1094, 1094, 1106, 1107, 1150, 1150, 1178, 1328, 1328, 1336, 1336, 1357, 1377, 1384, 1384, 1394, 1394, 1404, 1404, 1410, 1410, 1445, 1445, 1446, 1446], "frequencies_at_zone_boundary_cm-1": {"A": [-171, -171, 54, 54, 54, 54, 102, 102, 103, 103, 103, 103, 131, 131, 152, 152, 152, 152, 216, 216, 539, 539, 678, 678, 678, 678, 702, 702, 766, 766, 778, 778, 778, 778, 809, 809, 963, 963, 963, 963, 1028, 1028, 1028, 1028, 1072, 1072, 1105, 1105, 1199, 1199, 1199, 1199, 1257, 1257, 1274, 1274, 1274, 1274, 1329, 1329, 1389, 1389, 1389, 1389, 1409, 1409, 1409, 1409, 1443, 1443, 1443, 1443], "M": [67, 74, 74, 82, 88, 96, 96, 100, 102, 128, 129, 129, 131, 135, 136, 136, 159, 172, 380, 384, 496, 536, 636, 642, 653, 663, 702, 748, 754, 760, 778, 780, 792, 839, 845, 881, 901, 939, 960, 991, 1011, 1029, 1046, 1050, 1065, 1077, 1082, 1094, 1102, 1103, 1118, 1170, 1180, 1186, 1307, 1320, 1323, 1351, 1364, 1366, 1382, 1385, 1394, 1398, 1398, 1402, 1437, 1444, 1451, 1459, 1460, 1473], "L": [81, 81, 88, 88, 97, 97, 99, 99, 102, 102, 111, 111, 140, 140, 140, 140, 169, 169, 416, 416, 559, 559, 585, 585, 693, 693, 712, 712, 729, 729, 808, 808, 843, 843, 848, 848, 995, 995, 1014, 1014, 1026, 1026, 1029, 1029, 1060, 1060, 1074, 1074, 1215, 1215, 1219, 1219, 1229, 1229, 1278, 1278, 1284, 1284, 1286, 1286, 1384, 1384, 1396, 1396, 1400, 1400, 1442, 1442, 1452, 1452, 1459, 1459]}, "dispersion_cm-1": {"(ζ, 0, 0)": {"ζ = 0": [-448, -129, -56, 0, 0, 0, 77, 77, 112, 112, 115, 115, 136, 142, 142, 142, 147, 147, 188, 227, 289, 617, 632, 639, 639, 654, 678, 724, 724, 740, 740, 778, 809, 809, 843, 847, 927, 927, 931, 944, 944, 983, 983, 1062, 1062, 1088, 1089, 1094, 1094, 1106, 1107, 1150, 1150, 1178, 1328, 1328, 1336, 1336, 1357, 1377, 1384, 1384, 1394, 1394, 1404, 1404, 1410, 1410, 1445, 1445, 1446, 1446], "ζ = 1/4*": [-171, 36, 47, 59, 73, 75, 88, 97, 101, 102, 113, 126, 126, 131, 139, 149, 153, 157, 236, 292, 336, 606, 623, 649, 658, 675, 683, 714, 731, 757, 760, 787, 822, 834, 836, 843, 909, 936, 954, 965, 985, 998, 1004, 1064, 1067, 1073, 1087, 1088, 1103, 1106, 1111, 1160, 1164, 1182, 1312, 1320, 1339, 1348, 1353, 1370, 1384, 1386, 1389, 1391, 1406, 1408, 1423, 1426, 1444, 1445, 1460, 1471], "ζ = 1/2": [67, 74, 74, 82, 88, 96, 96, 100, 102, 128, 129, 129, 131, 135, 136, 136, 159, 172, 380, 384, 496, 536, 636, 642, 653, 663, 702, 748, 754, 760, 778, 780, 792, 839, 845, 881, 901, 939, 960, 991, 1011, 1029, 1046, 1050, 1065, 1077, 1082, 1094, 1102, 1103, 1118, 1170, 1180, 1186, 1307, 1320, 1323, 1351, 1364, 1366, 1382, 1385, 1394, 1398, 1398, 1402, 1437, 1444, 1451, 1459, 1460, 1473]}, "(ζ, ζ, 0)": {"ζ = 0": [-448, -129, -56, 0, 0, 0, 77, 77, 112, 112, 115, 115, 136, 142, 142, 142, 147, 147, 188, 227, 289, 617, 632, 639, 639, 654, 678, 724, 724, 740, 740, 778, 809, 809, 843, 847, 927, 927, 931, 944, 944, 983, 983, 1062, 1062, 1088, 1089, 1094, 1094, 1106, 1107, 1150, 1150, 1178, 1328, 1328, 1336, 1336, 1357, 1377, 1384, 1384, 1394, 1394, 1404, 1404, 1410, 1410, 1445, 1445, 1446, 1446], "ζ = 1/3*": [76, 76, 78, 81, 88, 88, 94, 96, 96, 130, 130, 132, 138, 139, 139, 155, 155, 155, 396, 448, 511, 511, 648, 648, 674, 674, 679, 739, 747, 747, 765, 765, 834, 840, 885, 885, 896, 951, 951, 1016, 1016, 1016, 1039, 1039, 1059, 1081, 1092, 1092, 1101, 1106, 1106, 1171, 1189, 1189, 1313, 1313, 1322, 1359, 1364, 1364, 1383, 1391, 1391, 1400, 1403, 1403, 1434, 1451, 1451, 1455, 1469, 1469], "ζ = 1/2": [67, 74, 74, 82, 88, 96, 96, 100, 102, 128, 129, 129, 131, 135, 136, 136, 159, 172, 380, 384, 496, 536, 636, 642, 653, 663, 702, 748, 754, 760, 778, 780, 792, 839, 845, 881, 901, 939, 960, 991, 1011, 1029, 1046, 1050, 1065, 1077, 1082, 1094, 1102, 1103, 1118, 1170, 1180, 1186, 1307, 1320, 1323, 1351, 1364, 1366, 1382, 1385, 1394, 1398, 1398, 1402, 1437, 1444, 1451, 1459, 1460, 1473]}, "(0, 0, ζ)": {"ζ = 0": [-448, -129, -56, 0, 0, 0, 77, 77, 112, 112, 115, 115, 136, 142, 142, 142, 147, 147, 188, 227, 289, 617, 632, 639, 639, 654, 678, 724, 724, 740, 740, 778, 809, 809, 843, 847, 927, 927, 931, 944, 944, 983, 983, 1062, 1062, 1088, 1089, 1094, 1094, 1106, 1107, 1150, 1150, 1178, 1328, 1328, 1336, 1336, 1357, 1377, 1384, 1384, 1394, 1394, 1404, 1404, 1410, 1410, 1445, 1445, 1446, 1446], "ζ = 1/4*": [-317, -133, 30, 30, 62, 71, 71, 83, 107, 107, 108, 108, 134, 137, 147, 147, 150, 150, 198, 225, 383, 594, 652, 652, 652, 694, 703, 704, 704, 756, 756, 775, 800, 800, 804, 870, 942, 942, 970, 970, 986, 986, 1011, 1052, 1052, 1084, 1093, 1112, 1132, 1132, 1141, 1170, 1170, 1209, 1307, 1307, 1316, 1316, 1362, 1365, 1385, 1385, 1392, 1392, 1406, 1406, 1410, 1410, 1444, 1444, 1445, 1445], "ζ = 1/2": [-171, -171, 54, 54, 54, 54, 102, 102, 103, 103, 103, 103, 131, 131, 152, 152, 152, 152, 216, 216, 539, 539, 678, 678, 678, 678, 702, 702, 766, 766, 778, 778, 778, 778, 809, 809, 963, 963, 963, 963, 1028, 1028, 1028, 1028, 1072, 1072, 1105, 1105, 1199, 1199, 1199, 1199, 1257, 1257, 1274, 1274, 1274, 1274, 1329, 1329, 1389, 1389, 1389, 1389, 1409, 1409, 1409, 1409, 1443, 1443, 1443, 1443]}}, "density_of_states": {"bin_width_cm-1": 100, "percent_of_modes": [10, 14, 1, 2, 1, 2, 6, 7, 6, 6, 11, 6, 5, 12, 11], "percent_imaginary": 0.6}, "mean_frequency_cm-1": null, "zero_point_energy_meV_per_atom": null, "vibrational_entropy_J_per_K_mol_atoms": null, "isochoric_heat_capacity_J_per_K_mol_atoms": null}, "structure": {"cell": {"a": 6.101, "c": 6.387}, "sites": [["Lu", "6f", 0.3381, 0, 0.25], ["H", "2a", 0, 0, 0.25], ["H", "4d", "1/3", "2/3", 0.1883], ["H", "12g", 0.0345, 0.3546, 0.9104]], "relaxed_in": "r²SCAN", "starting_structure": "a calculated one from the Materials Project"}, "ground_state": {"method": "r²SCAN", "program": "our DFT code", "energy_above_hull_meV_per_atom": 0, "magnetic_order": "none"}, "notes_on_the_results": {"notes": ["The imaginary modes weren't calculated again with more k-points, although too few can make one where the bands are steep.", "There are imaginary modes at 2 of the 4 wavevectors that were calculated. The lowest calculated mode is 448i cm⁻¹ at Γ. It has 93% of its kinetic energy on H, and moves the atoms mostly perpendicular to c. H moves furthest. So the crystal, as calculated, would distort at 0 K, unless zero-point motion prevents it. Heat can make such a structure stable, which harmonic phonons can't show.", "The sums over the modes don't count as values, since they need every mode to be real. With every imaginary mode, which is 0.6% of all, taken as a real one of the same size, the sums over the zone give a mean frequency of 812 cm⁻¹, a zero-point energy of 151.0 meV per atom, and at 298 K an entropy of 12.1 and a heat capacity of 10.2 J/(K·mol of atoms). The lowest gap in the spectrum runs from 172 to 188 cm⁻¹.", "It's calculated as a metal, without LO–TO splitting, so if the real crystal has a gap, the top of each band of modes may be too low.", "The remaining notes are on the crystal's structure and ground state.", "The ground state's bands, in r²SCAN, touch or overlap only slightly, and that functional can close a real gap."]}, "run_times": {"this_property": ["Our DFT code, r²SCAN single point (24 atoms, 6×6×6 k-mesh): 19 s on 4 vCPUs (AMD EPYC).", "Our DFT code, r²SCAN single point, 57 runs: from 16 s (24 atoms, 6×6×6 k-mesh) to 52 s (48 atoms, 108 k-points) on 16 vCPUs (AMD EPYC), summing to 34 min.", "phonopy, phonon spectrum and thermal properties from given force constants (24 atoms): 3 s on 4 vCPUs (AMD EPYC).", "phonopy, phonon density of states from given force constants (24 atoms): 2 s on 4 vCPUs (AMD EPYC).", "phonopy, phonon dispersion from given force constants (24 atoms): 2 s on 4 vCPUs (AMD EPYC).", "Together these used 9.2 vCPU-hours."]}}